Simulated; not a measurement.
{"formula": "Nd3NiGaS7", "space_group": "P6_3", "property": "magnetic ordering temperature, exchange couplings and magnons", "method": {"name": "r²SCAN fit to collinear orders' energies, with a classical Monte Carlo", "program": "Our DFT code and UppASD 6.0.2", "known_error": "On insulators in our tests, it came within a quarter of the measured ordering temperature for 8 of 17, and was mostly too high."}, "notes": ["These values belong to the calculated collinear order, which may well not be the real one, and another order would have others.", "The couplings are from the energies of collinear orders, with the relaxed crystal held. 10 runs were made, in cells of up to 48 atoms. The k-meshes have 12 to 36 points.", "The Curie–Weiss temperature is much rougher than an ordering temperature, and can have the wrong sign where couplings compete.", "A coupling's neighbours are the number of such pairs that an atom of its first site has, on average.", "With the same couplings, quantum spins S would have mean-field and Curie–Weiss temperatures (S + 1)/S times as large as these classical ones.", "For Cr, Mn, Fe and Ni, r²SCAN's couplings are about 1.2 to 2.2 times too strong (judging by Alaei et al., arXiv:2504.15764). Classical spins order too low, which partly hides that in the temperature.", "The remaining notes are on the crystal's structure and ground state.", "Nd is calculated as trivalent, with its 4f electrons held in the core, so their moment and levels are left out. Its PAW file is pslibrary's, regenerated with an added f projector that was set by agreement with VASP.", "r²SCAN can choose the wrong magnetic order, or give one to a crystal that really has none."], "caution": "Some of these results are doubtful; see the notes after them.", "structure": {"cell": {"a": 9.881, "c": 6.208}, "sites": [["Nd", "6c", 0.1554, 0.3757, 0], ["Ni", "2a", 0, 0, 0.3222], ["Ga", "2b", "1/3", "2/3", 0.4235], ["S", "2b", "1/3", "2/3", 0.7846], ["S", "6c", 0.0915, 0.5686, 0.2765], ["S", "6c", 0.0962, 0.2265, 0.5836]], "relaxed_in": "r²SCAN", "starting_structure": "a calculated one from the Materials Project"}, "values": {"neel_temperature_without_4f_moments_K": null, "mean_field_temperature_without_4f_moments_K": 98, "curie_weiss_temperature_without_4f_moments_K": -98, "model_keeps_the_order": true, "magnon_bandwidth_meV": 25, "fastest_magnon_speed_km_per_s": 12, "mean_spins_with_what_they_induce_μB": {"Ni": 2.0}, "chief_couplings": [{"pair": "Ni–Ni", "distance_Å": 3.1, "neighbours": 2, "spins": "opposed", "J_meV": -12.7}]}, "ground_state": {"method": "r²SCAN", "program": "our DFT code", "energy_above_hull_meV_per_atom": 0, "magnetic_order_without_4f_moments": "antiferromagnetic"}, "notes_on_the_results": {"notes": ["They are fitted to E = −Σ J e·e over pairs of unit vectors, so a positive J favours parallel spins. There are 3 couplings, out to 9.9 Å, which take in those of longer bonds. Of the couplings, 2 are too small to tell from none, and taken as none. The fit misses the energies by 0.38 meV per spin, where those energies span 26 meV per spin. So large a misfit could hide weak couplings that matter, so the results are rough. The 4f spins of Nd are left out, since those electrons are held in the core. So these results are for the other spins alone. In the real crystal the 4f spins couple to those, which can change the order, its temperature and its magnons, most where the other spins' own couplings are weak.", "All of one atom's couplings add up to: Ni +25.3 meV. In such a sum each counts as positive where it favours this order. In the model, parallel spins lie 25 meV per spin above this order, with the structure held.", "In the model this order is stable against every small turn, so no spiral, canting or other order lies lower.", "In a classical Monte Carlo (UppASD) it orders at 3.1 K, against 98 K in mean field. Its couplings of over a twentieth of the strongest join the spins only into chains. The Monte Carlo's figure then rests on what little holds the order together, and on the shape of the sample that was simulated, so it isn't given as a value. Whether and where the real crystal orders would also depend on quantum fluctuations and on the anisotropy, which is left out.", "The magnons are from linear spin-wave theory without anisotropy. The long waves' speed in the slowest direction couldn't be settled.", "The remaining notes are on the crystal's structure and ground state.", "Without a U, the gap in r²SCAN of a compound with moments on an open d shell can be several times too narrow."]}, "run_times": {"this_property": ["Our DFT code, r²SCAN single point, 9 runs (spin-polarised): from 24 s (24 atoms, 36 k-points) to 40 s (48 atoms, 18 k-points) on 16 vCPUs (AMD EPYC), summing to 4.9 min.", "Our DFT code, r²SCAN single point (24 atoms, 36 k-points, spin-polarised): 59 s on 4 vCPUs (AMD EPYC).", "UppASD, classical Heisenberg Monte Carlo temperature scan with the model's ground state and spin waves (2 spins and 2 couplings per cell, supercells of some thousands of spins): 22 s on 16 vCPUs (Intel Xeon).", "Together these used 89 vCPU-minutes."]}}